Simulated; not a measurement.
{"step": "H2* → 2 H*", "face": "RuAl(100)", "about": "Part of a network of reactions for the thermal atomic layer deposition of RuAl on itself. The slab was cut from the crystal at rev-vdW-DF2's lattice (a = 2.993 Å), and is 8.8 Å thick, with its lowest 57% of atoms held and Al outermost. In rev-vdW-DF2 it had the lowest surface energy of 8 endings of 5 low-index faces that aren't polar, each in its smallest cell, at chemical potentials midway between those of the film's equilibria with its two neighbouring solids. In rev-vdW-DF2's tests of this slab with Cl, CO and an adatom, a finer k-mesh than the energies' moved an energy of adsorption by up to 0.02 eV (0.9%), a wider cell (where the site was the same) by 0.02 eV (0.9%), and more held layers by 0.02 eV (1.2%), where the percentages are of those energies' mean size.", "method": "Plane-wave PAW DFT in our DFT code. rev-vdW-DF2 made the structures and vibrations, from starts that learned potentials proposed, and r²SCAN+rVV10, optB88-vdW and RPBE are single points on those structures. optB88-vdW is close kin to rev-vdW-DF2, so their agreement shows little, and RPBE has no dispersion, so it binds large fragments too weakly. A star marks what is adsorbed. Each fragment is alone in its cell on a clean face, where a film that grows is crowded and rough. Energies are electronic, with no zero-point energy unless they say so. The slab is Al48Ru36, with its lowest 48 atoms held, in a cell of 1.07 nm² by 25 Å, with a dipole correction. Its k-mesh is 2×2 shifted for structures and 3×3 for energies, which are extrapolated from a Gaussian smearing of 0.2 eV. Each energy had a search for lower electronic states. rev-vdW-DF2's also tested for a magnet, and the other methods have spin only where it found one. Wavenumbers are with the slab held still, so by the reduced mass the stretch of a bond to one of its atoms is too low, by up to about half where that atom is much the lighter. Reactants and products are each at their lowest found, and apart, from runs that aren't among those timed here. For a metal complex that any cycle doses, a whole silane, H2, O2, O3 and N2O, that is only among the forms in which it lands from the gas. Free molecules and solids were relaxed in rev-vdW-DF2 too, in cells and meshes of their own, and each method has one cutoff for them and the slab. Atoms count as bonded within 1.22 times the sum of their covalent radii plus 0.1 Å, and hollows of different stacking aren't told apart.", "search": "The learned potential PET-MAD began 18 scans and 40 guesses with the bonds half made, and refined the lowest, which it also tried at 24 other places. Another learned potential climbed from 32 copies of the lowest tops. DFT tried 2 of the lowest paths, and a lower one may exist. Moves between sites and conformers are taken to be faster than the step. One calculator jumped between all these structures, which is the likely cause of any warning on its trajectory's energy.", "known_errors": ["Against 15 barriers of small molecules on Ru, Rh, Ir and NiAl, derived from measurements (three are those of functionals that match molecular beams, one of them RPBE), the mean absolute error was 0.41 eV (46% of the mean size) in rev-vdW-DF2, 0.50 (55%) in r²SCAN+rVV10, 0.35 (39%) in optB88-vdW and 0.16 (18%) in RPBE. On average rev-vdW-DF2 put the 7 from the gas 0.56 eV (77%) too low, the 5 splittings on the surface 0.29 eV (31%) too low and the 3 recombinations 0.28 eV (22%) too high. In rev-vdW-DF2, 29 differences between them of over 0.2 eV (0.87 on average) were 58% off, and 86% had the right sign. So rev-vdW-DF2 missed our pass mark (0.2 eV and 25%, with differences under 50% off and 85% right in sign). RPBE met it. Trends between faces are barely tested. No measured case had a halogen, a precursor or a large ligand, or was on Mo or a silicide.", "A random 162 steps were searched again on PET-MAD alone, about three times as hard and from another seed. In rev-vdW-DF2 its top was over 0.1 eV lower (about 14% of a typical barrier) in 24, and that much higher in 11. Only 10 of the lower ones were converged saddles that lead to the products, and those were at most 0.5 eV lower.", "As a test of the program alone, VASP made r²SCAN+rVV10 single points on the same structures for 1099 steps of smaller fragments without spin. Its barriers differed from our DFT code's by a mean 0.004 eV (0.6% of their mean size), and by at most 0.03."], "outcome": "The top is a saddle that was converged on DFT's forces, with a negative curvature along its mode. DFT relaxations from its two sides gave the structures before and after it. Those could stop at 0.05 eV/Å, so either may be a shelf and no true minimum.", "top_above_the_reactants_eV": {"rev-vdW-DF2": 0.86, "r²SCAN+rVV10": 0.84, "optB88-vdW": 0.91, "RPBE": 0.98, "range": "0.14 eV, 16% of their mean size (0.07 eV without RPBE)"}, "top_above_the_free_molecule_eV": {"rev-vdW-DF2": 0.81, "r²SCAN+rVV10": 0.8, "optB88-vdW": 0.86, "RPBE": 0.98, "range": "0.18 eV, 21% of their mean size (0.06 eV without RPBE)", "signs": "agree"}, "reaction_energy_eV": {"rev-vdW-DF2": -0.34, "r²SCAN+rVV10": -0.15, "optB88-vdW": -0.44, "RPBE": -0.33, "range": "0.29 eV, 92% of their mean size (0.29 eV without RPBE)", "signs": "agree"}, "rates": {"about": "By transition-state theory, at kT/h over the highest in free energy of the top and the two sides, with no tunnelling, diffusion or count of equivalent paths. Where two fragments meet, a constant is per site, and is to be multiplied by both coverages. The adsorbate's atoms vibrate harmonically on a rigid slab, with imaginary modes and those under 50 cm⁻¹ raised to that, which understates the entropy of what is loosely bound.", "°C": [200, 300, 400], "forward": {"rev-vdW-DF2_zero_point_change_to_the_top_eV": -0.01, "rev-vdW-DF2_prefactor_over_the_top_at_300_°C_per_s": "1.9e+10", "log10_rate_constant_per_s": {"rev-vdW-DF2": [1.5, 2.9, 3.9], "r²SCAN+rVV10": [1.6, 3.0, 4.0], "optB88-vdW": [0.9, 2.4, 3.4], "RPBE": [0.2, 1.8, 2.9], "range": [1.4, 1.2, 1.1], "range_without_RPBE": [0.7, 0.6, 0.6]}}, "backward": {"rev-vdW-DF2_zero_point_change_to_the_top_eV": -0.05, "rev-vdW-DF2_prefactor_over_the_top_at_300_°C_per_s": "7.3e+12", "log10_rate_constant_per_s": {"rev-vdW-DF2": [0.7, 2.8, 4.3], "r²SCAN+rVV10": [2.7, 4.5, 5.8], "optB88-vdW": [-1.0, 1.4, 3.2], "RPBE": [-0.6, 1.8, 3.5], "range": [3.7, 3.1, 2.6], "range_without_RPBE": [3.7, 3.1, 2.6]}}, "from_the_gas": {"about": "Of an ideal gas that is trapped at every collision, and then either leaves or takes this step, on 15 sites a nm².", "collisions_per_site_and_s_at_10_Pa": [57000.0, 52000.0, 48000.0], "log10_chance_per_collision": {"rev-vdW-DF2": [-10.3, -8.8, -7.7], "r²SCAN+rVV10": [-10.2, -8.7, -7.7], "optB88-vdW": [-10.8, -9.2, -8.1], "RPBE": [-12.1, -10.3, -9.1], "range": [1.9, 1.6, 1.4], "range_without_RPBE": [0.6, 0.5, 0.4]}}}, "in_rev-vdW-DF2": {"apart": {"H2*": "no bond to the slab", "H*": "H to 1 Al"}, "along_the_path": {"before": {"eV_against_the_top_on_the_structures_mesh": -0.84, "parting_H1–H2_Å": 0.76, "bonded": "no bond to the slab"}, "top": {"eV_against_the_top_on_the_structures_mesh": 0.0, "parting_H1–H2_Å": 1.11, "bonded": "H to 1 Al (×2)"}, "after": {"eV_against_the_top_on_the_structures_mesh": -1.07, "parting_H1–H2_Å": 2.54, "bonded": "H to 1 Al; H to 1 Ru"}}, "at_the_top": {"bonds_to_the_slab_Å": {"H1–Al(s)": [1.74], "H2–Al(s)": [1.8]}, "bader_charge_e": -0.63, "bader_charges_e": {"H1": -0.49, "H2": -0.14}, "work_function_eV": {"clean": 3.36, "with_it": 3.52}, "largest_move_of_a_slab_atom_Å": 0.17, "wavenumbers_cm-1": "1249i 433 596 814 1247 1475", "structure_Å": "H1 0.00 0.00 1.72; H2 0.16 -0.85 1.02; Al(s) -0.14 0.70 0.14"}}, "run_times": ["a search for a fragment's poses with the learned potential PET-MAD (86 atoms): 145 s on 16 vCPUs (AMD EPYC).", "a search for a step's saddles with the learned potential PET-MAD (86 atoms): 714 s on 16 vCPUs (AMD EPYC).", "rev-vdW-DF2 search for a saddle and its ends in our DFT code, with the learned potential PET-MAD choosing the steps (86 atoms): 622 s on 16 vCPUs (AMD EPYC).", "rev-vdW-DF2 relaxation of a slab in our DFT code (84 atoms): 28 s on 16 vCPUs (AMD EPYC).", "rev-vdW-DF2 single point on a slab in our DFT code, with a search for lower electronic states, 3 runs (84 to 86 atoms): 19 to 412 s each on 16 vCPUs (AMD EPYC).", "r²SCAN+rVV10 single point on a slab in our DFT code, with a search for lower electronic states, 2 runs (84 to 86 atoms): 89 to 145 s each on 16 vCPUs (AMD EPYC).", "optB88-vdW single point on a slab in our DFT code, with a search for lower electronic states, 2 runs (84 to 86 atoms): 42 to 59 s each on 16 vCPUs (AMD EPYC).", "RPBE single point on a slab in our DFT code, with a search for lower electronic states, 2 runs (84 to 86 atoms): 21 to 38 s each on 16 vCPUs (AMD EPYC).", "searches for saddles and their ends with a learned potential, and not DFT (86 atoms): 13 s on one shared H100.", "rev-vdW-DF2 force constants of an adsorbate by finite differences in our DFT code (86 atoms): 205 s on 16 vCPUs (AMD EPYC)."]}